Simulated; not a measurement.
{"step": "Mo(OH)* → MoO* + H*", "face": "Mo(111)", "about": "Part of a network of reactions for the thermal atomic layer deposition of Mo on itself. The slab was cut from the crystal at rev-vdW-DF2's lattice (a = 3.149 Å), and is 9.7 Å thick, with its lowest 50% of atoms held. In rev-vdW-DF2 its surface energy is 8% above that of the lowest face that was tried, (110). In rev-vdW-DF2's tests of this slab with Cl, CO and an adatom, a finer k-mesh than the energies' moved an energy of adsorption by up to 0.03 eV (1.5%), a wider cell (where the site was the same) by 0.010 eV (0.6%), and more held layers by 0.06 eV (3.7%), where the percentages are of those energies' mean size.", "method": "Plane-wave PAW DFT in our DFT code. rev-vdW-DF2 made the structures and vibrations, from starts that learned potentials proposed, and r²SCAN+rVV10, optB88-vdW and RPBE are single points on those structures. optB88-vdW is close kin to rev-vdW-DF2, so their agreement shows little, and RPBE has no dispersion, so it binds large fragments too weakly. A star marks what is adsorbed. Each fragment is alone in its cell on a clean face, where a film that grows is crowded and rough. Energies are electronic, with no zero-point energy unless they say so. The slab is Mo84, with its lowest 42 atoms held, in a cell of 1.20 nm² by 25 Å, with a dipole correction. Its k-mesh is 2×2 shifted for structures and 3×3 shifted for energies, which are extrapolated from a Gaussian smearing of 0.2 eV. Each energy had a search for lower electronic states. rev-vdW-DF2's also tested for a magnet, and the other methods have spin only where it found one. Wavenumbers are with the slab held still, so by the reduced mass the stretch of a bond to one of its atoms is too low, by up to about half where that atom is much the lighter. Reactants and products are each at their lowest found, and apart, from runs that aren't among those timed here. Atoms count as bonded within 1.22 times the sum of their covalent radii plus 0.1 Å, and hollows of different stacking aren't told apart.", "search": "The learned potential PET-MAD began 18 scans and 40 guesses with the bonds half made, and refined the lowest, which it also tried at 24 other places. Another learned potential climbed from 32 copies of the lowest tops. DFT tried 3 of the lowest paths, and a lower one may exist. Moves between sites and conformers are taken to be faster than the step. One calculator jumped between all these structures, which is the likely cause of any warning on its trajectory's energy.", "known_errors": ["Against 15 barriers of small molecules on Ru, Rh, Ir and NiAl, derived from measurements (three are those of functionals that match molecular beams, one of them RPBE), the mean absolute error was 0.41 eV (46% of the mean size) in rev-vdW-DF2, 0.50 (55%) in r²SCAN+rVV10, 0.35 (39%) in optB88-vdW and 0.16 (18%) in RPBE. On average rev-vdW-DF2 put the 7 from the gas 0.56 eV (77%) too low, the 5 splittings on the surface 0.29 eV (31%) too low and the 3 recombinations 0.28 eV (22%) too high. In rev-vdW-DF2, 29 differences between them of over 0.2 eV (0.87 on average) were 58% off, and 86% had the right sign. So rev-vdW-DF2 missed our pass mark (0.2 eV and 25%, with differences under 50% off and 85% right in sign). RPBE met it. Trends between faces are barely tested. No measured case had a halogen, a precursor or a large ligand, or was on Mo or a silicide.", "In all 26 whole reactions that were checked against tabulated enthalpies (of metal halides, carbonyls and RuO₄), all four methods put the way from the gaseous precursor to the film too far uphill, by a mean 1.6 to 1.9 eV a molecule (47% to 57% of the mean size). Their spread doesn't show this error, and how it's shared among the steps is unknown.", "A random 162 steps were searched again on PET-MAD alone, about three times as hard and from another seed. In rev-vdW-DF2 its top was over 0.1 eV lower (about 14% of a typical barrier) in 24, and that much higher in 11. Only 10 of the lower ones were converged saddles that lead to the products, and those were at most 0.5 eV lower.", "As a test of the program alone, VASP made r²SCAN+rVV10 single points on the same structures for 1099 steps of smaller fragments without spin. Its barriers differed from our DFT code's by a mean 0.004 eV (0.6% of their mean size), and by at most 0.03."], "outcome": "The top is a saddle that was converged on DFT's forces, with a negative curvature along its mode. DFT relaxations from its two sides gave the structures before and after it. Those could stop at 0.05 eV/Å, so either may be a shelf and no true minimum.", "top_above_the_reactants_eV": {"rev-vdW-DF2": 1.02, "r²SCAN+rVV10": 1.1, "optB88-vdW": 1.07, "RPBE": 1.04, "range": "0.08 eV, 8% of their mean size (0.08 eV without RPBE)"}, "reaction_energy_eV": {"rev-vdW-DF2": -0.48, "r²SCAN+rVV10": -0.5, "optB88-vdW": -0.5, "RPBE": -0.49, "range": "0.02 eV, 4% of their mean size (0.02 eV without RPBE)", "signs": "agree"}, "rates": {"about": "By transition-state theory, at kT/h over the highest in free energy of the top and the two sides, with no tunnelling, diffusion or count of equivalent paths. Where two fragments meet, a constant is per site, and is to be multiplied by both coverages. The adsorbate's atoms vibrate harmonically on a rigid slab, with imaginary modes and those under 50 cm⁻¹ raised to that, which understates the entropy of what is loosely bound.", "°C": [200, 300, 400], "forward": {"rev-vdW-DF2_zero_point_change_to_the_top_eV": -0.2, "rev-vdW-DF2_prefactor_over_the_top_at_300_°C_per_s": "6.1e+12", "log10_rate_constant_per_s": {"rev-vdW-DF2": [4.0, 5.6, 6.7], "r²SCAN+rVV10": [3.1, 4.8, 6.0], "optB88-vdW": [3.4, 5.1, 6.3], "RPBE": [3.7, 5.3, 6.5], "range": [0.9, 0.8, 0.7], "range_without_RPBE": [0.9, 0.8, 0.7]}}, "backward": {"rev-vdW-DF2_zero_point_change_to_the_top_eV": -0.08, "rev-vdW-DF2_prefactor_over_the_top_at_300_°C_per_s": "8.1e+12", "log10_rate_constant_per_s": {"rev-vdW-DF2": [-2.4, 0.4, 2.3], "r²SCAN+rVV10": [-3.5, -0.5, 1.5], "optB88-vdW": [-3.1, -0.2, 1.8], "RPBE": [-2.7, 0.0, 2.0], "range": [1.1, 0.9, 0.8], "range_without_RPBE": [1.1, 0.9, 0.8]}}}, "in_rev-vdW-DF2": {"apart": {"Mo(OH)*": "Mo to 7 Mo; O to 1 Mo", "MoO*": "Mo to 7 Mo; O to 1 Mo", "H*": "H to 2 Mo"}, "along_the_path": {"before": {"eV_against_the_top_on_the_structures_mesh": -1.01, "parting_O2–H3_Å": 0.97, "bonded": "Mo to 7 Mo; O to 1 Mo"}, "top": {"eV_against_the_top_on_the_structures_mesh": 0.0, "parting_O2–H3_Å": 1.37, "bonded": "Mo to 7 Mo; O to 1 Mo; H to 2 Mo"}, "after": {"eV_against_the_top_on_the_structures_mesh": -1.53, "parting_O2–H3_Å": 3.19, "bonded": "Mo to 7 Mo; O to 1 Mo; H to 2 Mo"}}, "at_the_top": {"bonds_to_the_slab_Å": {"Mo1–Mo(s)": [2.47, 2.63, 2.69, 2.71, 3.0, 3.05, 3.08], "O2–Mo(s)": [2.04], "H3–Mo(s)": [2.07, 2.11]}, "own_bonds_Å": {"Mo1–O2": 2.02}, "bader_charge_e": -0.59, "bader_charges_e": {"Mo1": 0.34, "O2": -1.0, "H3": 0.07}, "work_function_eV": {"clean": 4.27, "with_it": 4.54}, "d_band_centre_of_the_bonded_atoms_when_clean_eV": -0.17, "largest_move_of_a_slab_atom_Å": 0.17, "wavenumbers_cm-1": "1443i 114 142 199 204 294 455 568 953", "structure_Å": "Mo1 0.00 0.00 0.90; O2 1.72 -0.04 1.95; H3 1.92 1.12 1.25; Mo(s) 0.00 -0.04 -1.57; Mo(s) 0.83 -2.47 -0.69; Mo(s) 1.68 1.91 -0.69; Mo(s) -2.59 0.46 -0.69; Mo(s) 2.56 -0.52 0.16; Mo(s) -1.70 -1.91 0.08; Mo(s) -0.90 2.33 0.08"}}, "run_times": ["a search for a fragment's poses with the learned potential PET-MAD (87 atoms): 107 s on 16 vCPUs (AMD EPYC).", "a search for a step's saddles with the learned potential PET-MAD (87 atoms): 853 s on 16 vCPUs (Intel Xeon).", "rev-vdW-DF2 search for a saddle and its ends in our DFT code, with the learned potential PET-MAD choosing the steps (87 atoms): 1,903 s on 16 vCPUs (Intel Xeon).", "rev-vdW-DF2 relaxation of a slab in our DFT code (84 atoms): 71 s on 16 vCPUs (Intel Xeon).", "rev-vdW-DF2 single point on a slab in our DFT code, with a search for lower electronic states, 3 runs (84 to 87 atoms): 55 to 1,018 s each on 16 vCPUs (AMD EPYC, Intel Xeon).", "r²SCAN+rVV10 single point on a slab in our DFT code, with a search for lower electronic states, 2 runs (84 to 87 atoms): 183 to 197 s each on 16 vCPUs (AMD EPYC).", "optB88-vdW single point on a slab in our DFT code, with a search for lower electronic states, 2 runs (84 to 87 atoms): 75 to 81 s each on 16 vCPUs (AMD EPYC, Intel Xeon).", "RPBE single point on a slab in our DFT code, with a search for lower electronic states, 2 runs (84 to 87 atoms): 58 to 168 s each on 16 vCPUs (AMD EPYC, Intel Xeon).", "searches for saddles and their ends with a learned potential, and not DFT (87 atoms): 14 s on one shared H100.", "rev-vdW-DF2 force constants of an adsorbate by finite differences in our DFT code (87 atoms): 384 s on 16 vCPUs (AMD EPYC)."]}